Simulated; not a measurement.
{"formula": "Cs3CmSb2O6", "space_group": "P-3m1", "property": "relaxed structure and formation energy", "method": {"name": "r²SCAN", "program": "dft", "known_error": "On compounds of Pa to Cm in our tests, with or without rVV10, it missed over 50 measured formation enthalpies by 0.07 to 0.08 eV per atom and 147 volumes by 2.2% on average."}, "notes": ["DFT took every step of the relaxation. No distortion of lower symmetry was looked for, except any that an order of spins or orbitals brings, so the crystal may be unstable against one.", "The values with spin–orbit coupling rest on a further run, with no atom moved and the spins started along c. All the others leave it out. With Pa to Cm we haven't tested the coupling's effect on the formation energy against measurement, and it can differ much between functionals and between programs.", "The hull is built from a list of measured and predicted phases of these elements, in the same method. Most of those were relaxed by a learned potential and then loosely by DFT, which in a few left the potential's cell as it was.", "In our tests the cohesive energies of Th to Cm missed by up to 1 eV per atom.", "The density takes Cm's mass number as 247.", "A label such as Cs1 counts that element's sites, in the structure's order.", "Our list of phases has no other structure of this formula, so none was compared.", "Nearly all the compounds of Cm from which the hull is built are copies of like elements' compounds, so a missing competing phase is likelier than usual.", "Curium has no stable isotope, so this crystal is radioactive.", "Its gap is called direct or indirect in the zone of the magnetic cell, which is twice as large as the crystal's primitive cell and folds its bands.", "The gap in r²SCAN is typically 20 to 30% too narrow, by our tests.", "With spin–orbit coupling a gap in r²SCAN is usually too narrow, so it needn't be nearer the real one than the gap without.", "r²SCAN can choose the wrong magnetic order, or give one to a crystal that really has none."], "values": {"formation_energy_eV_per_atom": -2.068, "energy_above_hull_meV_per_atom": 0, "cohesive_energy_eV_per_atom": 4.4, "band_gap_eV": 2.8, "gap_is_direct": false, "least_direct_gap_eV": 2.86, "density_g_per_cm3": 5.94, "volume_Å3_per_atom": 22.95, "magnetic_order": "antiferromagnetic", "kind_of_order_is_decided_in_this_method": true, "net_moment_μB_per_formula_unit": 0.0, "formation_energy_with_spin_orbit_eV_per_atom": -2.057, "band_gap_with_spin_orbit_eV": 2.45, "dimensions_of_bonding": 3, "is_polar": false, "nearest_neighbours_Å": {"Sb–O": 1.94, "Cm–O": 2.37, "Cs–O": 3.17}, "neighbours": {"Cs1": "6 O at 3.23 Å", "Cs2": "9 O (6 at 3.17 and 3 at 3.22 Å)", "Cm": "6 O at 2.37 Å [CmO₆ octahedron]", "Sb": "3 O at 1.94 Å [SbO₃ trigonal pyramid]", "O": "1 Sb at 1.94 Å, 1 Cm at 2.37 Å and 4 Cs (2 at 3.17, 1 at 3.22 and 1 at 3.23 Å)"}, "shortest_distances_of_other_pairs_Å": {"Cs–Sb": 3.62, "Cs–Cm": 3.9}, "lowest_mixture_of_other_formulas": [{"formula": "Cs4Sb2O5", "space_group": "Pnma", "share_of_atoms": 0.655, "formation_energy_eV_per_atom": -1.652, "structure_is_by_analogy": true}, {"formula": "Cm3SbO7", "space_group": "Cmcm", "share_of_atoms": 0.306, "formation_energy_eV_per_atom": -3.004, "structure_is_by_analogy": true}, {"formula": "CsSb2", "space_group": "C2/m", "share_of_atoms": 0.024, "formation_energy_eV_per_atom": -0.461, "structure_is_by_analogy": true}, {"formula": "CsSbO2", "space_group": "C2/c", "share_of_atoms": 0.016, "formation_energy_eV_per_atom": -1.635, "structure_is_from": "the Materials Project"}], "energy_above_that_mixture_meV_per_atom": -31}, "structure": {"cell": {"a": 6.336, "c": 7.919}, "sites": [["Cs", "1a", 0, 0, 0], ["Cs", "2d", "1/3", "2/3", 0.3294], ["Cm", "1b", 0, 0, 0.5], ["Sb", "2d", "1/3", "2/3", 0.7863], ["O", "6i", 0.1762, 0.8238, 0.6727]], "relaxed_in": "r²SCAN", "before_relaxation": {"source": "a guess, made by putting other elements into another crystal's structure, with its cell estimated from like compounds, by learned potentials and a fit to DFT's volumes", "space_group": "P-3m1", "cell": {"a": 6.353, "c": 7.961}, "sites": [["Cs", "1a", 0, 0, 0], ["Cs", "2d", "1/3", "2/3", 0.3299], ["Cm", "1b", 0, 0, 0.5], ["Sb", "2d", "1/3", "2/3", 0.7848], ["O", "6i", 0.1758, 0.8242, 0.673]]}}, "notes_on_the_results": {"notes": ["Through its 6 O, Cm shares corners with 6 Sb. Through its 3 O, Sb shares corners with 3 Cm. That count leaves out Cs.", "The formation energy is relative to bcc Cs, antiferromagnetic distorted double hcp Cm, rhombohedral Sb and O₂ molecules.", "The relaxed crystal is itself among the listed phases, one built by analogy with a form of Cs₃NdSb₂O₆."]}, "run_times": {"relaxation_and_ground_state": ["r²SCAN single point, 6 runs (spin-polarised): from 12 s (12 atoms, 36 k-points) to 62 s (24 atoms, 18 k-points, light settings) on 4 vCPUs, summing to 3.0 min.", "r²SCAN single point, 2 runs (24 atoms, spin-polarised): 19 s (32 k-points, light settings) and 80 s (72 k-points) on 16 vCPUs (Intel Xeon).", "r²SCAN relaxation (12 atoms, 36 k-points, spin-polarised, 5 steps): 31 s on 4 vCPUs (AMD EPYC).", "r²SCAN single point with band energies, 3 runs (24 atoms, spin-polarised): from 33 s (12 k-points, bands at 9 k-points) to 3.0 min (72 k-points, bands at 62 k-points) on 16 vCPUs, summing to 4.2 min.", "r²SCAN+SOC single point with band energies, 2 runs (24 atoms, 12 k-points): 4.3 min (bands at 9 k-points) and 34 min (with a search for the band edges over many further k-points) on 16 vCPUs (Intel Xeon).", "Together these used 12 vCPU-hours."]}}